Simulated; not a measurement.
{"formula": "Sr2Pd2In3", "space_group": "C2/m", "property": "optical response and colour of a metal", "method": {"name": "r²SCAN", "program": "dft", "known_error": "In our tests on 21 metals, its reflectance near 633 nm missed the measured one by 4 percentage points in the median, but by 19 to 28 in copper, TiN and AuAl₂, and in an earlier test by 38 in VN."}, "notes": ["The spectrum is that of independent particles, without local fields or spin–orbit coupling. The free electrons' damping isn't calculated, but taken as 0.1 eV. The transitions between bands are smeared by 0.1 eV, and their lifetimes, which would smooth peaks and dips, are left out.", "A reflectance is a flat surface's at normal incidence, and the colour is that of its mirror reflection in daylight. They and ε are means over polarisations. The film is free-standing and has that mean ε, and the sunlight is AM1.5G. The sphere is far smaller than the wavelength, and a value for a range is a mean over photon energy.", "The lowest plasmon is taken as the first energy at which ε₁ rises through zero with an ε₂ under 2, or under 5 if that zero is sharp. The strongest peak of energy loss can lie far higher. Over 8 eV ε₁ often grazes zero, so the plasmon can be many eV wide, and another zero could have counted. Its energy hasn't been tested against measurement."], "structure": {"cell": {"a": 11.186, "b": 4.485, "c": 7.928, "beta": 117.32}, "sites": [["Sr", "4i", 0.3598, 0, 0.2268], ["Pd", "4i", 0.3714, 0, 0.7975], ["In", "2a", 0, 0, 0], ["In", "4i", 0.1427, 0, 0.4425]], "relaxed_in": "r²SCAN", "starting_structure": "a calculated one from the Alexandria database"}, "values": {"unscreened_plasma_energy_of_free_electrons_eV": 3.88, "least_unscreened_plasma_energy_over_polarisations_eV": 3.03, "polarisation_of_plasmon_and_onset": "in the direction in which the crystal conducts best", "lowest_plasmon_eV": 10.9, "interband_onset_eV": null, "reflectance_percent": {"450 nm": 48, "550 nm": 55, "633 nm": 58, "650 nm": 59}, "permittivity_at_633_nm": {"ε1": -5.9, "ε2": 14}, "interband_ε2": {"0.5 eV": 64, "0.75 eV": 44, "1 eV": 31, "1.25 eV": 22, "1.5 eV": 19, "2 eV": 13, "3 eV": 8.4, "5 eV": 4.4}, "plasmonic_quality_−ε1/ε2_at_633_nm": 0.43, "colour_CIELAB": {"L*": 79, "a*": 0, "b*": 6, "C*": 6}, "sunlight_absorbed_by_an_opaque_piece_percent": 39, "daylight_through_a_10_nm_film_percent": 34, "width_of_hyperbolic_range_eV": 0.0, "absorption_of_a_small_sphere_in_water_um2_per_um3": {"400 to 700 nm": 25, "700 to 1350 nm": 6.4}, "mean_interband_ε2_from_800_to_2500_nm": 33}, "ground_state": {"method": "r²SCAN", "program": "dft", "energy_above_hull_meV_per_atom": 33, "magnetic_order": "none"}, "notes_on_the_results": {"notes": ["The free electrons' plasma energy is 3.88 eV (4.6 along b, 3.9 nearly perpendicular to the ab plane and 3.0 at 3° from a). The plasmon is given for light polarised in the direction in which the crystal conducts best. With the transitions between bands, the lowest plasmon lies at 10.90 eV, where that polarisation's ε₁ rises through zero and ε₂, with the free electrons' part, is 0.77.", "For light polarised in the direction in which the crystal conducts best, the ε₂ of the transitions between bands is already over 1 at 0.3 eV, the lowest energy that is looked at, so no onset is given. A clear window, in which it stays under 1 just above the plasmon, is looked for only where the plasmon lies under 5 eV.", "At 633 nm, depending on the polarisation, the reflectance runs from 55 to 60%, a contrast of 6 points by the unrounded values.", "The absorption of a small sphere of it in water has no strong, clear peak between 0.5 and 5 eV, but rises to 98 μm² per μm³ by 5 eV. The sphere's plasmon needs ε₁ near −3.5 and a small ε₂.", "From 5.17 eV to 6.06 eV, ε₁ is negative for one polarisation and positive for another, and that is the widest of several such stretches. But to count as hyperbolic it has to be larger in size than ε₂ in both, and no such range is 0.05 eV wide. Within that stretch it comes nearest at 5.60 eV, where ε is −1.6 + 3.7i nearly perpendicular to the ab plane and 0.49 + 4.2i at 5° from a."]}, "run_times": {"this_property": ["r²SCAN single point with independent-particle optics (7 atoms, 360 k-points, 180-point k-mesh for the optics, 119 bands, k·p interpolation between the k-points): 2.3 min on 4 vCPUs (AMD EPYC)."]}}